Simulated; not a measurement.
{"formula": "ScTaO4", "space_group": "P2_1/c", "property": "thermal expansion", "method": {"name": "the quasi-harmonic approximation to first order (Grüneisen's relation), by finite displacements in r²SCAN", "program": "The DFT code for the forces and stresses, with our own scripts for the phonons and their sums", "known_error": "In our test of r²SCAN on 31 insulators without moments, mostly simple and all bonded in three dimensions, which left out unsettled results, the mean coefficient near 300 K was typically 9% from the measured one, and nine in ten were within 20%."}, "notes": ["Wavevectors q are in the reciprocal axes of the conventional cell.", "The values leave out spin–orbit coupling.", "The remaining notes are on the crystal's structure and ground state.", "In a wide-gap oxide of Ti, V, Nb, Ta, Mo or W, the gap in r²SCAN is typically 0 to 15% below the measured edge of absorption, by our tests."], "caution": "Some of these results are doubtful; see the notes after them.", "structure": {"cell": {"a": 5.706, "b": 4.775, "c": 5.677, "beta": 112.93}, "sites": [["Sc", "2a", 0, 0, 0], ["Ta", "2d", 0.5, 0, 0.5], ["O", "4e", 0.1681, 0.1828, 0.3642], ["O", "4e", 0.3626, 0.707, 0.6682]], "relaxed_in": "r²SCAN", "starting_structure": "a calculated one from the Alexandria database"}, "values": {"mean_linear_expansion_at_300_K_1e-6_per_K": null}, "ground_state": {"method": "r²SCAN", "program": "dft", "energy_above_hull_meV_per_atom": 27, "magnetic_order": "none"}, "notes_on_the_results": {"notes": ["The expansion isn't settled, since its modes vary too much over the zone: a set of wavevectors and a finer one give mean linear coefficients of 5.1 and 4.2 × 10⁻⁶/K, and differ by up to 2.5 in one direction. The numbers that follow may be far off, and aren't counted as results. The phonons are frozen waves at 2 special wavevectors, in supercells of up to 48 atoms, with the crystal pulled and pushed by up to 0.8%. As a check, a set that samples the zone more coarsely (4 special wavevectors, in supercells of up to 24 atoms) gives a mean coefficient of 5.1 × 10⁻⁶/K and a mean Grüneisen parameter of 1.19, both at 300 K. In one direction the two sets' coefficients differ by up to 2.5 × 10⁻⁶/K. Both sets were chosen from the lattice alone, since none of the learned potentials could guide the choice.", "At 300 K the mean linear coefficient is 4.2 × 10⁻⁶/K: 3.3 along a, 3.1 along b and 4.5 along c. The mean coefficient is 3.0 at 200 K, 4.8 at 400 K, 5.2 at 500 K, 5.6 at 700 K, 5.8 at 1000 K and 5.9 at 1300 K, and averages 5.4 from 300 to 1000 K. The modes and the stiffness are kept as at 0 K, so above 300 K a real crystal's coefficient usually rises further than these do. At 100 K these wavevectors give 1.1, which may be far off, since they stand poorly for the lowest modes.", "At 300 K the coefficient is the mean Grüneisen parameter, 0.98, times the heat capacity, 2.63 J/(K cm³), over three times the bulk modulus, 206.0 GPa by Reuss's bound, all at the volume that zero-point motion gives at 0 K. The first two multiply to the thermal pressure coefficient, by which the pressure rises at fixed volume: 2.59 MPa/K. The full quasi-harmonic approximation, which lets the crystal soften as it swells and here, as a simplification, takes each frequency as a straight line in the strain, gives 4.3 × 10⁻⁶/K, and in insulators tends to overshoot.", "The lowest third of the modes, at 163 cm⁻¹ on average and with 42% of their kinetic energy on Ta, have a Grüneisen parameter of 0.47, and add 0.8 × 10⁻⁶/K to the mean coefficient. For the middle third (346 cm⁻¹, 71% on O) those are 1.23 and 1.8, and for the highest (596 cm⁻¹, 96% on O) 1.52 and 1.5. In the coarser set of wavevectors the parameters differ from these by up to 0.52, and the frequencies by up to 1%. Modes with a negative Grüneisen parameter cancel 7% of what the rest adds. In the coarser set that share is 5%.", "In so low a symmetry the expansion's principal directions needn't be the cell's axes. The three principal coefficients are 2.5, 3.1 and 6.9 × 10⁻⁶/K at 300 K. The lowest lies at 25° to a, 90° to b and 42° to c, and the highest at 65° to a, 90° to b and 48° to c. At that rate β changes by −0.22° for each 1000 K.", "Zero-point motion changes the static crystal's volume by +0.56%, and warming to 300 K by a further +0.18%, which makes 11.96 Å³ per atom. That takes the bulk modulus from the static crystal's 210.6 GPa to 204.5. The heat capacity at 300 K is 18.9 J/(K·mol of atoms) at constant volume, and 19.0 at constant pressure.", "The calculated modes' frequencies follow, in cm⁻¹ at the volume of 0 K, with each one's Grüneisen parameter under an even pressure in brackets. At q = (1/4, 1/4, 0), which stands for 50.0% of the zone: 70 (0.60), 75 (1.26), 112 (0.26), 118 (0.42), 139 (0.05), 162 (1.84), 163 (−2.07), 172 (0.79), 196 (1.07), 231 (−0.07), 236 (−0.64), 251 (−0.11), 253 (0.92), 274 (1.44), 286 (0.93), 292 (0.37), 305 (1.21), 342 (1.61), 356 (1.82), 387 (0.65), 395 (1.94), 401 (1.67), 420 (1.64), 426 (1.94), 442 (1.75), 453 (1.21), 481 (1.52), 516 (1.38), 517 (1.47), 561 (1.74), 580 (1.65), 609 (1.86), 664 (1.67), 707 (1.25), 792 (1.19), 848 (1.24). At q = (1/4, 1/4, −1/2), which stands for 50.0% of the zone: 77 (1.61), 81 (1.10), 113 (1.37), 125 (−0.26), 142 (0.12), 171 (1.24), 174 (0.86), 189 (0.37), 203 (0.04), 219 (−0.77), 235 (1.00), 254 (−0.26), 269 (0.63), 276 (−0.21), 299 (0.76), 310 (1.74), 330 (0.87), 342 (1.35), 352 (1.69), 369 (0.77), 383 (2.37), 393 (1.77), 412 (2.05), 427 (1.66), 435 (1.36), 443 (1.61), 489 (1.49), 510 (1.77), 518 (1.39), 559 (1.64), 585 (1.86), 600 (1.55), 673 (1.34), 681 (1.48), 823 (1.23), 828 (1.24).", "In DFT the crystal has no imaginary mode at the wavevectors that were calculated for these numbers, at the volume that it has at rest. But in the learned potentials PET-OMAD, PET-MAD and PET-OMat, which relax the structure in place of DFT, the crystal has imaginary modes of 47i, 41i and 42i cm⁻¹ at rest or under a slight strain. None of the distortions that DFT tried, which a separate search in learned potentials chose and which were frozen in with nothing relaxed, lowers its energy by as much as 0.3 meV per atom. If it has a very soft mode after all, so few wavevectors miss what that adds. Left out are defects, melting and other changes of phase, and any anharmonicity beyond the modes' shift with strain.", "A separate calculation of its harmonic spectrum, by frozen waves, found no imaginary mode at its own wavevectors.", "The remaining notes are on the crystal's structure and ground state.", "The crystal lies 27 meV per atom above another structure of this formula, one from the Materials Project in space group P2/c."]}, "run_times": {"this_property": ["The learned potential PET-OMAD, relaxation, and quasi-harmonic phonons in supercells (12-atom unit cell): 1.9 min on 4 vCPUs (Intel Xeon).", "The learned potential PET-MAD, relaxation, and quasi-harmonic phonons in supercells (12-atom unit cell): 2.5 min on 4 vCPUs (Intel Xeon).", "The learned potential PET-OMat, relaxation, and quasi-harmonic phonons in supercells (12-atom unit cell): 1.9 min on 4 vCPUs (Intel Xeon).", "The learned potential PET-MAD, search for soft phonons and shears in small supercells, with nothing relaxed (12-atom unit cell, 8 irreducible q-points): 28 s on 4 vCPUs (Intel Xeon).", "The learned potential PET-OMat, search for soft phonons and shears in small supercells, with nothing relaxed (12-atom unit cell, 8 irreducible q-points): 23 s on 4 vCPUs (Intel Xeon).", "r²SCAN single point, 612 runs: from 6 s to 70 s (both of those: 24 atoms, 60 k-points) on 16 vCPUs, summing to 2.9 h.", "r²SCAN single point, 46 runs (12 atoms): from 7 s to 13 s (both of those: 160 k-points) on 4 vCPUs (AMD EPYC), summing to 7.6 min.", "Together these used 48 vCPU-hours."]}}